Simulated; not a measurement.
{"formula": "MgZn2Se3", "space_group": "Cc", "property": "surface energy and band edges", "of": {"face": "(3 3 -1)", "terminations": ["MgZn2Se3, with MgZn2Se3 at 2.04 Å beneath it as cut", "MgZn2Se3, with MgZn2Se3 at 2.04 Å beneath it as cut"]}, "method": {"name": "r²SCAN on a slab, with HSE06 for the band edges that are marked so", "program": "dft", "known_error": "In our tests on ten faces, ionisation energies were on average 0.4 eV off in HSE06 and 0.8 in r²SCAN, and up to 1.1 and 1.7 too low (MgO), and seven faces' affinities 0.3 and 0.4 eV off on average, and up to 0.9 and 1.2; the surface energy is untested."}, "notes": ["The cut breaks 5.7 Zn–Se (2.45 to 2.47 Å) and 2.8 Mg–Se (2.56 to 2.57 Å) bonds per nm², for the two new faces together.", "The slab's two sides end in the same planes, but their atoms may lie differently, so its energy and stress are their means, and any pair of numbers has one for each.", "The slab is bare and stoichiometric. A learned potential (PET-OMat) chose its cut and starting positions, from which r²SCAN relaxed it, with its middle held. A reconstruction may have been missed.", "The remaining notes are on the crystal's structure and ground state.", "The gap in r²SCAN is typically 20 to 30% too narrow, by our tests."], "structure": {"cell": {"a": 7.051, "b": 12.238, "c": 7.042, "beta": 109.34}, "sites": [["Mg", "4a", 0, 0.0856, 0], ["Zn", "4a", 0.0007, 0.2527, 0.5005], ["Zn", "4a", 0.0019, 0.4172, 0.0005], ["Se", "4a", 0.37, 0.411, 0.1162], ["Se", "4a", 0.3714, 0.2432, 0.629], ["Se", "4a", 0.3861, 0.0824, 0.1296]], "relaxed_in": "r²SCAN", "starting_structure": "a calculated one from the Alexandria database", "slab": {"atoms": 108, "thickness_A": 18.3, "surface_cell": {"a": 7.06, "b": 19.93, "gamma": 90.1}}}, "values": {"mean_surface_energy_J_per_m2": 0.45, "ionisation_energy_eV": [6.17, 6.15], "electron_affinity_eV": [3.86, 3.84], "ionisation_energy_hse06_eV": [6.51, 6.5], "electron_affinity_hse06_eV": [3.73, 3.71], "mean_tensile_surface_stress_averaged_over_directions_N_per_m": 0.3, "outer_atoms_move_out_from_slab_middle_A": [{"Se": 0.15, "Zn": -0.5, "Mg": -0.42}, {"Se": 0.15, "Zn": -0.5, "Mg": -0.4}]}, "ground_state": {"method": "r²SCAN", "program": "dft", "energy_above_hull_meV_per_atom": 13, "magnetic_order": "none"}, "run_times": {"this_property": ["The learned potential PET-OMat, first guess at the structure, which DFT may not use (12 atoms): 12 s on 4 vCPUs (AMD EPYC).", "The learned potential PET-OMat, screening and relaxations of candidate slabs, 3 runs (at most 128 atoms): from 36 s (1 face) to 2.5 min (15 faces) on 16 vCPUs, summing to 4.0 min.", "r²SCAN single point, 10 runs (cell with vacuum): from 19 s (36 atoms, 9 k-points) to 1.8 min (108 atoms, 6 k-points) on 16 vCPUs, summing to 7.8 min.", "r²SCAN single point, 2 runs (24 atoms, 4 k-points, cell with vacuum): 14 to 30 s each on 4 vCPUs.", "r²SCAN single point, 5 runs: from 11 s (12 atoms, 48 k-points) to 89 s (24 atoms, 9 k-points, cell with vacuum) on 4 vCPUs, summing to 3.2 min.", "r²SCAN single point (72 atoms, 6 k-points, cell with vacuum): 57 s on 16 vCPUs (AMD EPYC).", "r²SCAN relaxation in a fixed cell, 2 runs (24 atoms, 9 k-points, cell with vacuum, 4 steps): 39 s to 1.9 min each on 4 vCPUs.", "r²SCAN relaxation in a fixed cell (72 atoms, 3 k-points, cell with vacuum, 4 steps): 37 s on 16 vCPUs (AMD EPYC).", "r²SCAN relaxation in a fixed cell, 5 runs (cell with vacuum): from 18 s (36 atoms, 9 k-points, 4 steps) to 2.1 min (108 atoms, 3 k-points, 4 steps) on 16 vCPUs (AMD EPYC), summing to 4.9 min.", "r²SCAN single point with band energies, 4 runs (cell with vacuum): from 50 s (36 atoms, 9 k-points, bands at 20 k-points) to 3.2 min (108 atoms, 6 k-points, bands at 11 k-points) on 16 vCPUs, summing to 7.3 min.", "r²SCAN single point with band energies, 2 runs (12 atoms, bands at 1 k-point): 18 s (36 k-points) and 18 s (3×3×3 k-mesh) on 4 vCPUs (Intel Xeon).", "HSE06 single point, 5 runs: from 13 s (12 atoms, 36 k-points) to 5.4 min (72 atoms, 2 k-points, cell with vacuum) on 16 vCPUs, summing to 7.7 min.", "Together these used 9.4 vCPU-hours.", "These runs were for 4 cuts of its faces together."]}}